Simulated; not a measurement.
{"formula": "Ba2Ag4SnBi3", "space_group": "P-4m2", "property": "plasma frequency and Fermi velocity", "method": {"name": "r²SCAN+rVV10", "program": "The DFT code and BoltzTraP2 26.3.1", "known_error": "In our tests on 28 metals, its plasma frequencies missed the measured ones by 13% in the median and were mostly too high, most of all in the magnets Fe and FeSn, at 1.7 and 2.6 times the measured."}, "notes": ["BoltzTraP2 interpolated the bands from 8932 irreducible k-points. The sums over the Fermi surface are at 300 K, without spin–orbit coupling. The plasma frequency is Drude's, unscreened. All electrons are taken to have one mean free path λ, which isn't calculated. Correlations that make electrons heavier are left out."], "structure": {"cell": {"a": 4.856, "c": 11.952}, "sites": [["Ba", "2g", 0, 0.5, 0.2414], ["Ag", "1a", 0, 0, 0], ["Ag", "1b", 0.5, 0.5, 0], ["Ag", "2g", 0, 0.5, 0.6317], ["Sn", "1c", 0.5, 0.5, 0.5], ["Bi", "1d", 0, 0, 0.5], ["Bi", "2g", 0, 0.5, 0.8667]], "relaxed_in": "r²SCAN+rVV10", "starting_structure": "a calculated one from the Alexandria database"}, "values": {"plasma_frequency_eV": 2.92, "rms_fermi_velocity_1e5_m_per_s": 4.96, "resistivity_times_mean_free_path_1e-16_ohm_m2": 31.1, "lowest_plasma_frequency_eV": 1.91, "highest_plasma_frequency_eV": 3.31, "resistivity_times_mean_free_path_along_best_axis_1e-16_ohm_m2": 25.0, "resistivity_times_mean_free_path_along_worst_axis_1e-16_ohm_m2": 61.4}, "ground_state": {"method": "r²SCAN+rVV10", "program": "dft", "energy_above_hull_meV_per_atom": 24, "magnetic_order": "none"}, "notes_on_the_results": {"notes": ["The plasma frequency is 3.31 eV in the ab plane and 1.91 along c, with a root mean square of 2.92. On their own k-mesh, these sums have 0.37 states per eV and atom at the Fermi level.", "The resistivity times λ is 25.0 × 10⁻¹⁶ Ω m² in the ab plane and 61.4 along c, with a harmonic mean of 31.1."]}, "run_times": {"this_property": ["r²SCAN+rVV10 single point with band energies, 22 runs (10 atoms, 192 k-points): from 12 s (bands at 40 k-points) to 3.2 min (bands at 1,245 k-points) on 16 vCPUs, summing to 23 min.", "BoltzTraP2, band interpolation and Boltzmann transport, 5 runs (10 atoms, 6 bands): from 5 s (40 irreducible k-points) to 16 s (1,245 irreducible k-points) on 4 vCPUs (AMD EPYC), summing to 44 s.", "BoltzTraP2, band interpolation and Boltzmann transport, 2 runs (10 atoms, 6 bands): 53 s (3,200 irreducible k-points) and 5.8 min (8,932 irreducible k-points) on 32 vCPUs.", "Together these used 9.8 vCPU-hours."]}}